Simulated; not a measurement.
{"formula": "TlPb2BrF4", "space_group": "P4/mmm", "property": "band gap", "method": {"name": "HSE06, without phonons or spin–orbit coupling, but for the values that name the coupling", "program": "dft", "known_error": "In our tests on ten halides of Tl or Pb, HSE06 without spin–orbit coupling missed the measured gap by 0.3 eV on average, either way."}, "notes": ["The change that spin–orbit coupling makes to the gap is from HSE06 made self-consistent with it.", "In our tests on five halides of Tl or Pb, HSE06's gap with the coupling was 0.4 to 1.0 eV narrower than the measured one."], "structure": {"cell": {"a": 4.095, "c": 10.276}, "sites": [["Tl", "1a", 0, 0, 0], ["Pb", "2h", 0.5, 0.5, 0.3048], ["Br", "1b", 0, 0, 0.5], ["F", "4i", 0, 0.5, 0.1906]], "relaxed_in": "r²SCAN", "starting_structure": "a calculated one from the Alexandria database"}, "values": {"band_gap_eV": 3.81, "gap_type": "indirect", "valence_top_at": "R", "conduction_bottom_at": "Z", "least_direct_gap_eV": 3.88, "least_direct_gap_at": "Z", "band_gap_with_spin_orbit_eV": 3.5, "least_direct_gap_with_spin_orbit_eV": 3.6}, "ground_state": {"method": "r²SCAN", "program": "dft", "energy_above_hull_meV_per_atom": 48, "band_gap_eV": 3.28, "band_gap_with_spin_orbit_eV": 2.96, "magnetic_order": "none"}, "run_times": {"this_property": ["HSE06 single point with band energies, 2 runs (8 atoms): 6 s (36 k-points, bands at 5 k-points) and 7 s (18 k-points, bands at 2 k-points) on 16 vCPUs (Intel Xeon).", "HSE06+SOC single point with band energies (8 atoms, 18 k-points, bands at 2 k-points): 79 s on 16 vCPUs (Intel Xeon).", "Together these used 25 vCPU-minutes."]}}